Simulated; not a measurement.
{"formula": "C10H6Br4Cl2CoN2", "space_group": "P-4b2", "property": "band gap and magnetic moments under pressure", "method": {"name": "r²SCAN+rVV10, from cells of slightly less and more volume with the shape and atoms relaxed, at 0 K", "program": "dft", "known_error": "In our tests of r²SCAN on nine mostly stiff crystals without moments, the gap's dE/d ln V was on average 1.0 eV from the measured one and its dE/dP 7 meV per GPa, though a soft crystal's error per GPa can be many times that, and those tests say nothing of a magnet's slopes."}, "notes": ["Its molecules, chains or layers are only weakly bound to one another, so the modulus, and any slope per GPa, is rough.", "The remaining notes are on the crystal's structure and ground state.", "Without a U, the gap in r²SCAN+rVV10 of a compound with moments on an open d shell can be several times too narrow.", "r²SCAN+rVV10 can choose the wrong magnetic order, or give one to a crystal that really has none."], "caution": "Some of these results are doubtful; see the notes after them.", "values": {"gap_slope_with_pressure_meV_per_GPa": -29.7, "gap_slope_with_log_volume_eV": 0.56, "least_direct_gap_slope_with_log_volume_eV": 0.56, "log_moment_slope_with_log_volume": 0.02, "hydrostatic_bulk_modulus_GPa": 19.0}, "structure": {"cell": {"a": 13.712, "c": 3.686}, "sites": [["Co", "2c", 0, 0.5, 0], ["C", "4g", 0.2445, 0.7445, 0], ["C", "8i", 0.0908, 0.298, 0.1132], ["C", "8i", 0.1616, 0.2258, 0.1199], ["N", "4g", 0.3886, 0.8886, 0], ["H", "4g", 0.1887, 0.6887, 0], ["H", "8i", 0.0171, 0.2843, 0.2037], ["Br", "8i", 0.1003, 0.8696, 0.7038], ["Cl", "4h", 0.0845, 0.5845, 0.5]], "relaxed_in": "r²SCAN+rVV10", "starting_structure": "a measured one from the Crystallography Open Database"}, "ground_state": {"method": "r²SCAN+rVV10", "program": "dft", "energy_above_hull_meV_per_atom": 264, "band_gap_eV": 1.75, "magnetic_order": "antiferromagnetic"}, "notes_on_the_results": {"notes": ["With 2% less and more volume (steps of 0.02 in ln V), and the shape and atoms relaxed, in the same magnetic order, the pressure changes by +0.42 and −0.34 GPa, which is a bulk modulus of 19.0 GPa. Each 1% of volume changes a by 0.36% and c by 0.29%.", "The r²SCAN+rVV10 gap changes by −12 meV when squeezed and by +11 meV when stretched, so dE/d ln V is 0.56 eV and dE/dP is −29.7 meV per GPa.", "The gap stays direct, so the least direct gap has nearly the same slope.", "The integral of the spin density's size, which is 0.12 μB per atom, changes by −0.05% when squeezed and by +0.04% when stretched, so d ln m/d ln V is 0.02.", "A slope of under 1 eV in the volume is within the method's error, so even its sign is unsure.", "The remaining notes are on the crystal's structure and ground state.", "In its magnetic order, a distortion strains the crystal by up to 0.3% and shifts atoms by up to 0.03 Å, which is averaged out in the structure that is given."]}, "run_times": {"this_property": ["r²SCAN+rVV10 relaxation in a fixed cell, 7 runs (100 atoms, 45 k-points, spin-polarised): from 2.6 min (1 step) to 7.0 min (6 steps) on 16 vCPUs (AMD EPYC), summing to 35 min.", "r²SCAN+rVV10 single point with band energies, 3 runs (100 atoms, 45 k-points, bands at 20 k-points, spin-polarised): 2.6 to 3.7 min each on 16 vCPUs (AMD EPYC), summing to 9.0 min.", "Together these used 12 vCPU-hours."]}}